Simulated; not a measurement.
{"formula": "La3Rh2PtIn3", "space_group": "P-62m", "property": "relaxed structure and formation energy", "method": {"name": "r²SCAN", "program": "dft", "known_error": "On alloys and other crystals with few anions or none in our tests, it missed measured formation enthalpies by 0.05 eV per atom and volumes by 1.5% on average. Its competing phases and elements may have used any of our builds. Put on one zero, their energies agreed within 0.13 meV per atom in nine of ten, but about one magnetic run in fifty ended in another state."}, "notes": ["A learned potential took the relaxation's first steps, and DFT finished it. No distortion of lower symmetry was looked for, except any that an order of spins or orbitals brings, so the crystal may be unstable against one.", "The values with spin–orbit coupling rest on a further run, with no atom moved. All the others leave it out.", "The hull is built from a list of measured and predicted phases of these elements, in the same method. Most of those were relaxed by a learned potential and then loosely by DFT, which in a few left the potential's cell as it was.", "In our tests the cohesive energies of 22 transition metals missed by 0.4 eV per atom on average, and a compound carries its elements' errors in proportion.", "The states at the Fermi level are averaged over about 0.1 eV.", "The formation energy is relative to double hcp La, fcc Rh, fcc Pt and tetragonal In.", "Our list of phases has no other structure of this formula, so none was compared."], "structure": {"cell": {"a": 7.647, "c": 4.173}, "sites": [["La", "3f", 0.4144, 0, 0], ["Rh", "2d", "1/3", "2/3", 0.5], ["Pt", "1a", 0, 0, 0], ["In", "3g", 0.7522, 0, 0.5]], "relaxed_in": "r²SCAN", "before_relaxation": {"source": "a calculated one from the Open Quantum Materials Database", "space_group": "P-62m", "cell": {"a": 7.678, "c": 4.175}, "sites": [["La", "3f", 0.4135, 0, 0], ["Rh", "2d", "1/3", "2/3", 0.5], ["Pt", "1a", 0, 0, 0], ["In", "3g", 0.7502, 0, 0.5]]}}, "values": {"formation_energy_eV_per_atom": -0.897, "energy_above_hull_meV_per_atom": 26, "cohesive_energy_eV_per_atom": 4.85, "band_gap_eV": 0.0, "states_at_fermi_level_per_eV_per_atom": 0.55, "unenhanced_sommerfeld_coefficient_mJ_per_K2_per_mol_of_atoms": 1.31, "density_g_per_cm3": 9.13, "volume_Å3_per_atom": 23.48, "magnetic_order": "none", "formation_energy_with_spin_orbit_eV_per_atom": -0.894, "band_gap_with_spin_orbit_eV": 0.0, "states_at_fermi_level_with_spin_orbit_per_eV_per_atom": 0.57, "dimensions_of_bonding": 3, "is_polar": false, "nearest_neighbours_Å": {"Pt–In": 2.82, "Rh–In": 2.93, "La–Rh": 3.11}, "neighbours": {"La": "4 Rh at 3.11 Å, 1 Pt at 3.17 Å, 6 In (2 at 3.32 and 4 at 3.46 Å) and 4 La at 3.99 Å", "Rh": "3 In at 2.93 Å and 6 La at 3.11 Å", "Pt": "6 In at 2.82 Å and 3 La at 3.17 Å", "In": "2 Pt at 2.82 Å, 2 Rh at 2.93 Å, 2 In at 3.28 Å and 6 La (2 at 3.32 and 4 at 3.46 Å)"}, "lowest_mixture_of_other_formulas": [{"formula": "LaRhIn", "space_group": "Pnma", "share_of_atoms": 0.5, "formation_energy_eV_per_atom": -0.824, "structure_is_by_analogy": true}, {"formula": "La3RhPt2In3", "space_group": "P-62m", "share_of_atoms": 0.5, "formation_energy_eV_per_atom": -1.022, "structure_is_from": "OQMD"}], "energy_above_that_mixture_meV_per_atom": 26}, "notes_on_the_results": {"notes": ["No lower state came from starting with parallel or opposed spins."]}, "run_times": {"relaxation_and_ground_state": ["The learned potential PET-MAD, first guess at the structure, which DFT may not use (9 atoms): 12 s on 4 vCPUs (AMD EPYC).", "r²SCAN single point, 10 runs (9 atoms): from 11 s (225 k-points, light settings) to 34 s (225 k-points, spin-polarised, light settings) on 4 vCPUs (AMD EPYC), summing to 3.0 min.", "r²SCAN single point, 4 runs (18 atoms, spin-polarised, light settings): from 17 s (5×5×5 k-mesh) to 37 s (180 k-points) on 16 vCPUs (AMD EPYC), summing to 1.8 min.", "r²SCAN relaxation (9 atoms, 225 k-points, 6 steps): 27 s on 4 vCPUs (AMD EPYC).", "r²SCAN relaxation (9 atoms, 588 k-points, 5 steps): 15 s on 16 vCPUs (AMD EPYC).", "r²SCAN single point with band energies (9 atoms, 250 k-points, bands at 120 k-points): 15 s on 16 vCPUs (AMD EPYC).", "r²SCAN single point with density of states (9 atoms, 112 k-points, 896-point k-mesh for the density of states): 22 s on 4 vCPUs (AMD EPYC).", "r²SCAN+SOC single point with density of states (9 atoms, 112 k-points, 896-point k-mesh for the density of states): 26 s on 16 vCPUs (AMD EPYC).", "Together these used 60 vCPU-minutes."]}}